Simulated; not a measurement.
{"formula": "MnInO3", "space_group": "P6_3cm", "property": "lattice thermal conductivity", "of": {"temperature_K": 300}, "method": {"name": "the phonons' Boltzmann equation with three-phonon, four-phonon and isotope scattering but none by spins, and wave-like tunnelling between branches, on forces from r²SCAN+U", "program": "The DFT code, phono3py 4.13 and FourPhonon 1.3, with our own scripts for the force constants", "known_error": "In our test of r²SCAN near 300 K on 44 crystals that are bonded in three dimensions, it lay typically 13% above single crystals' measured values and 50% above polycrystals', and one in ten was off by a factor of 2. None of those was a metal or a magnet, or held hydrogen."}, "notes": ["The crystal is taken as perfectly ordered, and any mixing of its elements on one kind of site, as in a solid solution, would usually lower the conductivity, and greatly if their masses differ widely.", "The conductivity is a mean over directions, for the perfect lattice as it is at 0 K, whether or not that survives to this temperature.", "The force constants were fitted to the forces in 48 randomly displaced supercells, with Born charges found by perturbation theory with PBEsol+U, on the crystal as relaxed in that, with a U of 3.9 eV on Mn.", "The strongest bonds set the cubic forces' share, which says little of a loosely held atom.", "The carriers' medians are weighted by the heat that each mode carries, and that of the free path needn't be the product of the other two. These medians follow whichever modes still carry the heat, so more scattering can raise them.", "Branches are counted from the lowest at each wavevector.", "The phonons' mesh has 147 wavevectors, and a listed mode's share of the heat is that of all its equivalent wavevectors together. The modes nearest Γ also stand for the longer waves that the mesh misses, so their shares, and those of the lowest frequencies, depend on the mesh.", "Tunnelling between branches is in the conductivity, and is left out of the shares of the heat and of the medians.", "An element's sites are numbered in the order in which the structure lists them.", "The heat capacity and the diffusivity too are the vibrations' alone.", "Wavevectors q are in the reciprocal axes of the conventional cell.", "The remaining notes are on the crystal's structure and ground state.", "In our tests on oxides, the gap in r²SCAN with a U missed measured ones by 0.5 eV on average, and was about as often too wide as too narrow.", "r²SCAN+U can choose the wrong magnetic order, or give one to a crystal that really has none."], "caution": "The crystal's structure or ground state is in some doubt; see the notes after the results.", "structure": {"cell": {"a": 5.912, "c": 11.479}, "sites": [["Mn", "6c", 0.3347, 0, 0], ["In", "2a", 0, 0, 0.2281], ["In", "4b", "1/3", "2/3", 0.2633], ["O", "2a", 0, 0, 0.0259], ["O", "4b", "1/3", "2/3", 0.4832], ["O", "6c", 0.3098, 0, 0.8348], ["O", "6c", 0.3589, 0, 0.1646]], "relaxed_in": "r²SCAN+U (U = 1.7 eV on Mn)", "starting_structure": "a calculated one from the Materials Project"}, "values": {"conductivity_W_per_m_K": 5.9, "conductivity_by_axis_W_per_m_K": {"a": 5.0, "b": 5.0, "c": 7.6}, "isotopically_pure_conductivity_W_per_m_K": 5.9, "conductivity_in_100_nm_grains_W_per_m_K": 4.0, "conductivity_by_axis_within_one_100_nm_grain_W_per_m_K": {"a": 3.6, "b": 3.6, "c": 4.7}, "frequency_below_which_heat_is_carried_in_100_nm_grains_cm-1": {"50%": 83, "90%": 231}, "percent_of_heat_by_the_lowest_three_branches_in_100_nm_grains": 40, "lattice_thermal_diffusivity_mm2_per_s": 2.1, "isochoric_heat_capacity_MJ_per_m3_K": 2.79, "heat_carriers": {"median_free_path_nm": 43, "median_speed_km_per_s": 3.2, "median_lifetime_ps": 7.9, "percent_of_heat_capacity_that_carries_half_the_heat": 0.56}, "frequency_below_which_heat_is_carried_cm-1": {"50%": 59, "90%": 176}, "percent_of_heat_by_frequency_cm-1": {"0 to 50": 42, "50 to 100": 37, "100 to 150": 8, "150 to 200": 5, "200 to 250": 2, "250 to 300": 1, "300 to 350": 1, "over 350": 4}, "percent_of_heat_by_branch": {"1": 23, "2": 31, "3": 1, "4": 7, "5": 2, "6": 7, "7 to 90": 29}, "modes_that_carry_the_most_heat": [{"branch": 2, "at": "q = (1/7, 0, 0)", "equivalent_wavevectors": 6, "frequency_cm-1": 36, "speed_km_per_s": 3.7, "lifetime_ps": 49, "percent_of_heat": 10.6}, {"branch": 2, "at": "q = (1/7, 0, 1/3)", "equivalent_wavevectors": 12, "frequency_cm-1": 45, "speed_km_per_s": 3.5, "lifetime_ps": 24, "percent_of_heat": 8.9}, {"branch": 7, "at": "q = (1/7, 0, 1/3)", "equivalent_wavevectors": 12, "frequency_cm-1": 91, "speed_km_per_s": 5.9, "lifetime_ps": 7.9, "percent_of_heat": 8.3}, {"branch": 1, "at": "q = (0, 0, 1/3)", "equivalent_wavevectors": 2, "frequency_cm-1": 38, "speed_km_per_s": 3.8, "lifetime_ps": 65, "percent_of_heat": 6.3}, {"branch": 2, "at": "q = (0, 0, 1/3)", "equivalent_wavevectors": 2, "frequency_cm-1": 38, "speed_km_per_s": 3.8, "lifetime_ps": 65, "percent_of_heat": 6.3}, {"branch": 1, "at": "q = (1/7, 0, 0)", "equivalent_wavevectors": 6, "frequency_cm-1": 25, "speed_km_per_s": 2.9, "lifetime_ps": 41, "percent_of_heat": 5.4}, {"branch": 1, "at": "q = (1/7, 0, 1/3)", "equivalent_wavevectors": 12, "frequency_cm-1": 44, "speed_km_per_s": 3.0, "lifetime_ps": 14, "percent_of_heat": 4.0}, {"branch": 4, "at": "q = (1/7, 0, 0)", "equivalent_wavevectors": 6, "frequency_cm-1": 58, "speed_km_per_s": 5.8, "lifetime_ps": 6.1, "percent_of_heat": 3.4}], "heat_capacity_weighted_anharmonic_linewidth_percent_of_frequency": 2.8, "cubic_forces_at_classical_thermal_displacements_percent_of_harmonic": 16, "four_phonon_percent_of_heat_carrying_phonons_scattering": 9, "tunnelling_percent_of_conductivity": 12}, "ground_state": {"method": "r²SCAN+U", "program": "dft", "energy_above_hull_meV_per_atom": 0, "magnetic_order": "ferrimagnetic", "kind_of_order_is_decided_in_this_method": false}, "notes_on_the_results": {"notes": ["The forces are those of the ferrimagnetic state that was calculated, at 0 K. Its spins or orbitals then have less symmetry than the crystal, so the fit averages the force constants over their domains, and misses the harmonic forces by 1.5%. Heat that the spins carry is left out, and so is their scattering of phonons. That scattering would lower the lattice's part, above all where the spins are disordered. In our test at 300 K, MnF₂, MnO and MnTe, and NiO and Fe₂O₃ with a U, came out at 0.7 to 1.4 times their measured conductivities, but Cr₂O₃ at 3.4 times.", "The conductivity would be 14% higher without four-phonon scattering, and unchanged in the relaxation-time approximation.", "Our own correction for the longest sound waves, which phono3py's mesh samples poorly, gives 19% of the conductivity.", "The grains' walls are taken to scatter every phonon. The conductivity in grains includes 0.73 W/(m K) of tunnelling, which was calculated again with the walls' scattering added to the modes' widths. The values by axis within one grain include tunnelling.", "Tunnelling isn't calculated again for the mean values without four-phonon scattering and with one isotope of each element, but is held at 0.73 W/(m K).", "By the fitted force constants, the lowest optical mode at Γ is 45 cm⁻¹, moving the atoms mostly along c, with 75% of its kinetic energy on In (75% on In2) and 25% on O (13% on O2); and the lowest mode of the waves that double the cell, at A, is 56 cm⁻¹, moving the atoms mostly perpendicular to c, with 60% of its kinetic energy on In (40% on In2 and 20% on In1), 20% on Mn and 20% on O. A mode can be low because its atoms are heavy, so these shares needn't show which atom is held most loosely.", "A separate calculation of its harmonic spectrum, by frozen waves, found no imaginary mode at its own wavevectors.", "The remaining notes are on the crystal's structure and ground state.", "The magnetic order is undecided, since the lowest states are too close to rank with confidence."]}, "run_times": {"this_property": ["Drawing of randomly displaced supercells: 2 s on 4 vCPUs (AMD EPYC).", "r²SCAN+U single point, 52 runs (spin-polarised): from 38 s (90 atoms, 2×2×2 k-mesh) to 4.0 min (150 atoms, 6 k-points) on 16 vCPUs, summing to 78 min.", "PBEsol+U single point, 2 runs (30 atoms, 32 k-points, spin-polarised): 34 s each on 4 vCPUs (AMD EPYC).", "PBEsol+U single point (30 atoms, 120 k-points, spin-polarised): 31 s on 16 vCPUs (AMD EPYC).", "PBEsol+U search for the lowest filling of the orbitals (30 atoms, 12 k-points, spin-polarised, light settings): 26 s on 4 vCPUs (AMD EPYC).", "PBEsol+U relaxation (30 atoms, 32 k-points, spin-polarised, 5 steps): 19 s on 16 vCPUs (AMD EPYC).", "PBEsol+U single point with band energies, 2 runs (30 atoms, 120 k-points, spin-polarised): 34 s (bands at 15 k-points) and 45 s (bands at 51 k-points) on 16 vCPUs (AMD EPYC).", "PBEsol+U DFPT permittivity and Born charges with their ground state (30 atoms, 81 k-points, further k-points of its own for the field's response, spin-polarised): 3.3 min on 16 vCPUs (AMD EPYC).", "phono3py and FourPhonon, phonon Boltzmann transport with three-phonon scattering and randomly sampled four-phonon processes, after a fit of force constants to given forces (30 atoms, 147 three-phonon q-points): 6.6 min on 16 vCPUs (AMD EPYC).", "Together these used 24 vCPU-hours."]}}